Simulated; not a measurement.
{"property": "charge levels of a point defect", "host": "zinc-blende BAs", "formula": "BAs", "space_group": "F-43m", "defect": "Si on a site of B", "symbol": "Si_B", "method": "The defects' values and the gaps are calculated by DFT, and not measured. The main ones are the hybrid HSE06's, with r²SCAN's beside them where those were obtained. The program is the DFT code, a plane-wave PAW code, at 420 eV, with one mean-value k-point in each supercell. In every functional the cell is held at r²SCAN's lattice, and the host's sites and the distances between them are r²SCAN's. At each charge r²SCAN relaxed many starts in the small cell (sites, bonds made or broken, spins and random moves), and the best of those in the main cell. HSE06 then relaxed the best few at the charges that might be stable, with further starts where a carrier might settle on one atom. In the main cell the lowest states' energies add r²SCAN's change from that k-point to a 2×2×2 mesh. Charged cells have Kumagai and Oba's correction (Phys. Rev. B 89, 195205), by our own code, with the static permittivity. Band edges are the perfect crystal's in the same functional, a hybrid's from a coarse mesh plus r²SCAN's change to a fine one, and they aren't shifted to the measured gap. As a check of the size, r²SCAN's lowest structures were relaxed again in the large cell. There is no spin–orbit coupling, dispersion term or vibrational energy. Each run's spin is collinear and fixed. Open shells with no net spin were tried only on dangling bonds in a covalent crystal, or where some moments had turned over by themselves. Holes on separate anions were mostly tried only with parallel spins, so their net spin is undecided.", "known_error": "Against 60 measured levels of pairs, most of them in Si and none a deep one in an oxide, this method's HSE06 missed by 0.09 eV on average and by at most 0.42, so close levels or spins may be in the wrong order, and 14 of the 60 came out metastable or at or beyond a band's edge. Against 18 measured binding energies HSE06 missed by 0.21 eV on average and by at most 0.74, nearly always binding too strongly. Other functionals' values weren't checked against measurements. Levels in wide-gap oxides and nitrides are probably less sure, since they move with the share of exact exchange. The large cell moved about 95% of r²SCAN's levels and bindings by 0.09 eV or less, though it tends to move a layered host's further. Searching 61 defects again, with three times the random moves, found a lower state in HSE06 for 5 of them, by 0.2 to 0.5 eV, and at 7 of 183 stable charges.", "definitions": "Each charge has the lowest sites, shape and spin that were found for it, so a level may join states on unlike sites. Levels are thermodynamic. Stable charges, structures and unlabelled values are HSE06's. A level at or just beyond an edge is of a localised state, and may lie inside the real gap, above all where HSE06's is too narrow. Another functional's values are for the same charges, from its own valence band, and may lie outside its own gap. They're left out where no such state was obtained in it, or its lowest isn't counted. A state isn't counted if a carrier has over 30% of its weight spread on the far half of the atoms, so shallow, hydrogen-like levels are missing, and such a donor or acceptor shows as charged across the gap. Nor is one in which the host breaks down at an extreme charge, by joining its anions with more holes than the parts bring or by further atoms leaving their sites, though most that have a milder charge's shape do count, as do most pairs with v_O at +2. Such states weren't searched in full. A state's energy is its cell's less the perfect cell's, with its electrons exchanged at the valence band's top and no reservoir for its atoms. Its nearest atoms are in Å from its middle. An atom's moment is the spin in its share of the cell, which can be a neighbour's dangling bond's. A small v is a vacancy.", "notes_with_values_in_HSE06_unless_they_name_another_method": [], "band_gap_eV": {"HSE06": 1.83, "r2SCAN": 1.38}, "stable_charges_in_HSE06": [1], "charge_transition_levels": [], "states": [{"method": "HSE06, with r²SCAN's change to the finer mesh in its energy", "charge": 1, "stable_for_fermi_levels_eV": [0.0, 1.83], "net_spin_μB": 0, "structure": "One Si lies on a 4-fold site of B, with 4 As at 2.28 Å.", "energy_eV": {"HSE06": -479.565}, "of_which_Kumagai_Oba_correction_eV": 0.185, "nearest_atoms": ["Si 0.00 0.00 0.00", "As -1.31 1.32 -1.32", "As 1.32 1.31 1.32", "As 1.32 -1.32 -1.31", "As -1.32 -1.32 1.32"]}], "search": {"charges_tried": [-3, -2, -1, 0, 1, 2, 3], "r2SCAN_relaxations_in_the_small_cell": 237, "r2SCAN_relaxations_in_the_main_cell": 14, "HSE06_relaxations": 3}, "host_crystal": {"lattice": "relaxed in r²SCAN", "primitive_cell_Å": ["2.3919 -2.3919 0.0000", "-2.3919 0.0000 -2.3919", "2.3919 2.3919 0.0000"], "atoms_Å": ["B 0.0000 0.0000 0.0000", "As 1.1960 -1.1960 -1.1960"], "static_permittivity_in_r2SCAN_xx_yy_zz": [9.4, 9.4, 9.4], "supercells": {"small": {"atoms": 64, "nearest_image_Å": 9.6}, "main": {"atoms": 216, "nearest_image_Å": 14.4, "matrix": [[-3, 0, 3], [-3, 0, -3], [-3, -6, -3]], "k_point": [0.23, -0.23, -0.25]}, "large": {"atoms": 512, "nearest_image_Å": 19.1}}}, "run_times": ["search of many r²SCAN relaxations, four at a time, in the small cell, 7 runs (64 atoms): 236 to 709 s each on 16 vCPUs (AMD EPYC).", "r²SCAN relaxation, in the main cell, 13 runs: 4 to 7 s each on one H100.", "r²SCAN relaxation, in the main cell, 2 runs: 137 to 148 s each on 16 vCPUs (AMD EPYC).", "HSE06 band edges, in the primitive cell (2 atoms): 8 s on 32 vCPUs (AMD EPYC).", "r²SCAN band edges, in the primitive cell, 2 runs (2 atoms): 6 to 22 s each on 32 vCPUs (AMD EPYC).", "HSE06 relaxation, in the main cell, 4 runs: 8 to 20 s each on one H100.", "r²SCAN single point, in the main cell on 2×2×2 k-points, 9 runs: 6 to 11 s each on one H100.", "r²SCAN single point, in the main cell, 3 runs: 4 to 5 s each on one H100.", "r²SCAN relaxation, in the large cell, 4 runs: 9 to 18 s each on one H100."]}